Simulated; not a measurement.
{"formula": "La3AcH8", "space_group": "Pm-3m", "property": "relaxed structure and formation energy", "method": {"name": "r²SCAN", "program": "dft", "known_error": "On compounds other than oxides and halides in our tests, it missed measured formation enthalpies by 0.06 eV per atom and volumes by 1.6% on average."}, "notes": ["A learned potential took the relaxation's first steps, and DFT finished it. No distortion of lower symmetry was looked for, except any that an order of spins or orbitals brings, so the crystal may be unstable against one.", "The values with spin–orbit coupling rest on a further run, with no atom moved. All the others leave it out.", "The hull is built from a list of measured and predicted phases of these elements, in the same method. Most of those were relaxed by a learned potential and then loosely by DFT, which in a few left the potential's cell as it was.", "The states at the Fermi level are averaged over about 0.1 eV.", "The formation energy leaves out zero-point energy, which matters with so much hydrogen.", "The formation energy is relative to double hcp La, fcc Ac and H₂ molecules.", "Our list of phases has no other structure of this formula, so none was compared.", "Actinium has no stable isotope, so this crystal is radioactive."], "structure": {"cell": {"a": 5.728}, "sites": [["La", "3c", 0, 0.5, 0.5], ["Ac", "1a", 0, 0, 0], ["H", "8g", 0.2565, 0.2565, 0.2565]], "relaxed_in": "r²SCAN", "before_relaxation": {"source": "a calculated one from the Alexandria database", "space_group": "Pm-3m", "cell": {"a": 5.694}, "sites": [["La", "3c", 0, 0.5, 0.5], ["Ac", "1a", 0, 0, 0], ["H", "8g", 0.2565, 0.2565, 0.2565]]}}, "values": {"formation_energy_eV_per_atom": -0.722, "energy_above_hull_meV_per_atom": 3, "cohesive_energy_eV_per_atom": 3.56, "band_gap_eV": 0.0, "states_at_fermi_level_per_eV_per_atom": 0.3, "unenhanced_sommerfeld_coefficient_mJ_per_K2_per_mol_of_atoms": 0.7, "density_g_per_cm3": 5.76, "volume_Å3_per_atom": 15.66, "magnetic_order": "none", "formation_energy_with_spin_orbit_eV_per_atom": -0.723, "band_gap_with_spin_orbit_eV": 0.0, "states_at_fermi_level_with_spin_orbit_per_eV_per_atom": 0.3, "dimensions_of_bonding": 3, "is_polar": false, "nearest_neighbours_Å": {"La–H": 2.46, "Ac–H": 2.55}, "neighbours": {"La": "8 H at 2.46 Å, 8 La at 4.05 Å and 4 Ac at 4.05 Å [LaH₈ cube]", "Ac": "8 H at 2.55 Å and 12 La at 4.05 Å [AcH₈ cube]", "H": "3 La at 2.46 Å and 1 Ac at 2.55 Å"}, "lowest_mixture_of_other_formulas": [{"formula": "LaH2", "space_group": "Fm-3m", "share_of_atoms": 0.75, "formation_energy_eV_per_atom": -0.737, "structure_is_from": "the Materials Project"}, {"formula": "AcH2", "space_group": "Fm-3m", "share_of_atoms": 0.25, "formation_energy_eV_per_atom": -0.688, "structure_is_from": "the Materials Project"}], "energy_above_that_mixture_meV_per_atom": 3}, "notes_on_the_results": {"notes": ["Through its 8 H, La shares edges with 8 La and 4 Ac. Through its 8 H, Ac shares edges with 12 La.", "No lower state came from starting with parallel spins."]}, "run_times": {"relaxation_and_ground_state": ["The learned potential PET-MAD, first guess at the structure, which DFT may not use (12 atoms): 10 s on 4 vCPUs (Intel Xeon).", "r²SCAN single point, 5 runs (12 atoms): from 10 s (256 k-points, light settings) to 39 s (256 k-points, spin-polarised, light settings) on 4 vCPUs (Intel Xeon), summing to 99 s.", "r²SCAN relaxation (12 atoms, 256 k-points, 4 steps): 35 s on 4 vCPUs (Intel Xeon).", "r²SCAN single point with band energies (12 atoms, 256 k-points, bands at 55 k-points): 18 s on 4 vCPUs (Intel Xeon).", "r²SCAN single point with density of states (12 atoms, 5×5×5 k-mesh, 10×10×10 k-mesh for the density of states): 15 s on 4 vCPUs (Intel Xeon).", "r²SCAN+SOC single point with density of states (12 atoms, 5×5×5 k-mesh, 10×10×10 k-mesh for the density of states): 41 s on 16 vCPUs (Intel Xeon).", "Together these used 23 vCPU-minutes."]}}